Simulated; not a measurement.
{"formula": "SrMg3Ga", "space_group": "P2_1/m", "property": "relaxed structure and formation energy", "method": {"name": "r²SCAN", "program": "dft", "known_error": "On alloys and other crystals with few anions or none in our tests, it missed measured formation enthalpies by 0.05 eV per atom and volumes by 1.5% on average. Its competing phases and elements may have used one too. Put on one zero, their energies agreed within 0.13 meV per atom in nine of ten, but about one magnetic run in fifty ended in another state."}, "notes": ["A learned potential took the relaxation's first steps, and DFT finished it. No distortion of lower symmetry was looked for, except any that an order of spins or orbitals brings, so the crystal may be unstable against one.", "The hull is built from a list of measured and predicted phases of these elements, in the same method. Most of those were relaxed by a learned potential and then loosely by DFT, which in a few left the potential's cell as it was.", "The states at the Fermi level are averaged over about 0.1 eV.", "A label such as Mg1 counts that element's sites, in the structure's order.", "Our list of phases has no other structure of this formula, so none was compared."], "values": {"formation_energy_eV_per_atom": -0.211, "energy_above_hull_meV_per_atom": 26, "cohesive_energy_eV_per_atom": 2.16, "band_gap_eV": 0.0, "states_at_fermi_level_per_eV_per_atom": 0.47, "unenhanced_sommerfeld_coefficient_mJ_per_K2_per_mol_of_atoms": 1.11, "density_g_per_cm3": 2.9, "volume_Å3_per_atom": 26.34, "magnetic_order": "none", "dimensions_of_bonding": 3, "is_polar": false, "nearest_neighbours_Å": {"Mg–Ga": 2.79, "Sr–Ga": 3.29}, "neighbours": {"Sr": "2 Ga at 3.29 Å, 11 Mg at 3.52 to 4.13 Å and 2 Sr at 4.15 Å", "Mg1": "1 Ga at 2.79 Å, 7 Mg at 3.24 to 3.28 Å and 4 Sr (2 at 3.72, 1 at 3.99 and 1 at 4.13 Å)", "Mg2": "3 Ga (1 at 2.83 and 2 at 2.85 Å), 6 Mg at 2.96 to 3.34 Å and 3 Sr (2 at 3.52 and 1 at 3.61 Å) [distorted cuboctahedron]", "Mg3": "3 Ga (1 at 2.81 and 2 at 2.87 Å), 5 Mg (1 at 2.96, 2 at 3.28 and 2 at 3.31 Å) and 4 Sr (2 at 3.61, 1 at 3.68 and 1 at 4.01 Å)", "Ga": "7 Mg at 2.79 to 2.87 Å and 2 Sr at 3.29 Å"}, "lowest_mixture_of_other_formulas": [{"formula": "Sr2Mg17", "space_group": "P6_3/mmc", "share_of_atoms": 0.447, "formation_energy_eV_per_atom": -0.053, "structure_is_from": "the Materials Project"}, {"formula": "SrMgGa", "space_group": "P4/nmm", "share_of_atoms": 0.318, "formation_energy_eV_per_atom": -0.382, "structure_is_from": "Alexandria"}, {"formula": "SrMg2Ga2", "space_group": "I4/mmm", "share_of_atoms": 0.235, "formation_energy_eV_per_atom": -0.39, "structure_is_from": "OQMD"}], "energy_above_that_mixture_meV_per_atom": 26}, "structure": {"cell": {"a": 7.611, "b": 4.515, "c": 7.995, "beta": 106.48}, "sites": [["Sr", "2e", 0.1949, 0.25, 0.1777], ["Mg", "2e", 0.0952, 0.25, 0.6421], ["Mg", "2e", 0.6517, 0.25, 0.4741], ["Mg", "2e", 0.6507, 0.25, 0.1035], ["Ga", "2e", 0.4774, 0.25, 0.7429]], "relaxed_in": "r²SCAN", "before_relaxation": {"source": "a calculated one from the Alexandria database", "space_group": "P2_1/m", "cell": {"a": 7.661, "b": 4.481, "c": 8.08, "beta": 106.37}, "sites": [["Sr", "2e", 0.1938, 0.25, 0.1768], ["Mg", "2e", 0.0934, 0.25, 0.642], ["Mg", "2e", 0.6532, 0.25, 0.4751], ["Mg", "2e", 0.6549, 0.25, 0.1037], ["Ga", "2e", 0.4781, 0.25, 0.743]]}}, "notes_on_the_results": {"notes": ["The formation energy is relative to fcc Sr (ferromagnetic in r²SCAN, unlike the real metal; the moments lower it by about 8 meV per atom), hcp Mg and α-Ga.", "The relaxed crystal is itself among the listed phases, one from Alexandria.", "No moments survive from a start with parallel spins."]}, "run_times": {"relaxation_and_ground_state": ["The learned potential PET-MAD, first guess at the structure, which DFT may not use (10 atoms): 14 s on 4 vCPUs (Intel Xeon).", "r²SCAN single point, 2 runs (10 atoms): 10 s (120 k-points, light settings) and 19 s (36 k-points, spin-polarised) on 4 vCPUs (AMD EPYC).", "r²SCAN single point, 2 runs (10 atoms): 9 s (336 k-points) and 9 s (120 k-points, spin-polarised, light settings) on 16 vCPUs (AMD EPYC).", "r²SCAN relaxation (10 atoms, 144 k-points, 4 steps): 10 s on 16 vCPUs (AMD EPYC).", "r²SCAN single point with band energies (10 atoms, 180 k-points, bands at 261 k-points): 13 s on 16 vCPUs (AMD EPYC).", "Together these used 14 vCPU-minutes."]}}